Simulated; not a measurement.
{"formula": "NiIrF6", "space_group": "R-3", "property": "magnetic ordering temperature, exchange couplings and magnons", "method": {"name": "r²SCAN+U (U = 2.4 eV on Ni) fit to collinear orders' energies, with a classical Monte Carlo", "program": "The DFT code and UppASD 6.0.2", "known_error": "On oxides and fluorides with a U it was mostly too low, and came within a quarter of the measured ordering temperature for 7 of 9 in our first test but only 1 of 11 in a second, where it gave 0.1 to 2 times the measured one, and it was far too high for a ferromagnetic iodide."}, "notes": ["Those differ slightly, which adds to the error of any difference between the runs, and can by itself fail a check.", "The couplings are from the energies of collinear orders, with the relaxed crystal held. 18 runs were made, in cells of up to 32 atoms. The k-meshes have 48 to 216 points.", "The Curie–Weiss temperature is much rougher than an ordering temperature, and can have the wrong sign where couplings compete.", "A coupling's neighbours are the number of such pairs that an atom of its first site has, on average.", "With a U the couplings and magnons may still be too strong. Classical spins order too low, which can hide that in the temperature.", "The values leave out spin–orbit coupling.", "The remaining notes are on the crystal's structure and ground state.", "r²SCAN+U can choose the wrong magnetic order, or give one to a crystal that really has none."], "caution": "The crystal's structure or ground state is in some doubt; see the notes after the results.", "values": {"curie_temperature_K": 41, "mean_field_temperature_K": 53, "curie_weiss_temperature_K": 48, "model_keeps_the_order": true, "magnon_bandwidth_meV": 35, "spin_wave_stiffness_meV_Å2": 52, "exchange_stiffness_pJ_per_m": 0.64, "mean_spins_with_what_they_induce_μB": {"Ni": 2.0, "Ir": 1.0}, "chief_couplings": [{"pair": "Ni–Ir", "distance_Å": 3.66, "neighbours": 6, "J_meV": 1.96}, {"pair": "Ni–Ir", "distance_Å": 6.16, "neighbours": 6, "J_meV": -0.02}, {"pair": "Ni–Ni", "distance_Å": 4.96, "neighbours": 6, "J_meV": 0.09}, {"pair": "Ni–Ni", "distance_Å": 5.38, "neighbours": 6, "J_meV": 0.13}, {"pair": "Ni–Ni", "distance_Å": 7.32, "neighbours": 6, "J_meV": 0.41}]}, "structure": {"cell": {"a": 4.957, "c": 13.666}, "sites": [["Ni", "3a", 0, 0, 0], ["Ir", "3b", 0, 0, 0.5], ["F", "18f", 0.0082, 0.3559, 0.2499]], "relaxed_in": "r²SCAN+U (U = 2.4 eV on Ni)", "starting_structure": "a calculated one, made by putting other elements into a structure from the Materials Project or the Crystallography Open Database and relaxing it with the learned potential PET-OMat"}, "ground_state": {"method": "r²SCAN+U", "program": "dft", "energy_above_hull_meV_per_atom": 0, "magnetic_order": "ferromagnetic"}, "notes_on_the_results": {"notes": ["They are fitted to E = −Σ J e·e over pairs of unit vectors, so a positive J favours parallel spins. There are 9 couplings, out to 7.3 Å, which take in those of longer bonds. Of the couplings, 4 are too small to tell from none, and taken as none. The fit misses the energies by 0.05 meV per spin, where those energies span 12 meV per spin.", "All of one atom's couplings add up to: Ni +15.4, Ir +11.6 meV.", "In the model this order is stable against every small turn, so no spiral, canting or other order lies lower.", "The magnons are from linear spin-wave theory without anisotropy. Their stiffness is the geometric mean of three principal values that run from 47 to 62 meV Å².", "With the same couplings, quantum spins that all had one S would have mean-field and Curie–Weiss temperatures (S + 1)/S times as large as these classical ones. But the model's moments differ in size, and if the real spins do too, no such factor holds.", "The remaining notes are on the crystal's structure and ground state.", "The crystal has moments on Ir, which has no U, and in our tests on such compounds the gap in r²SCAN+U was typically a third of HSE06's.", "The ground state leaves out spin–orbit coupling, which is strong on Ir, and can change or remove the moments, and with them the order and any gap.", "A further run with spin–orbit coupling ended with markedly other moments than the ground state's, which may or may not be the coupling's doing."]}, "run_times": {"this_property": ["r²SCAN+U single point, 2 runs (spin-polarised): 23 s (8 atoms, 6×6×6 k-mesh) and 36 s (16 atoms, 108 k-points) on 4 vCPUs (AMD EPYC).", "r²SCAN+U single point (16 atoms, 96 k-points, spin-polarised): 41 s on 16 vCPUs (AMD EPYC).", "r²SCAN+U single point, 11 runs (spin-polarised): from 11 s (16 atoms, 96 k-points) to 29 s (32 atoms, 54 k-points) on 16 vCPUs (AMD EPYC), summing to 3.8 min.", "r²SCAN+U single point, 4 runs (spin-polarised): from 12 s (8 atoms, 6×6×6 k-mesh) to 22 s (16 atoms, 108 k-points) on 4 vCPUs (AMD EPYC), summing to 69 s.", "UppASD, classical Heisenberg Monte Carlo temperature scan with the model's ground state and spin waves (2 spins and 21 couplings per cell, supercells of some thousands of spins): 26 s on 16 vCPUs (AMD EPYC).", "Together these used 87 vCPU-minutes."]}}